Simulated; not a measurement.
{"formula": "Ag2Zn", "space_group": "P-3m1", "property": "Bader charges", "method": {"name": "r²SCAN, with Bader's analysis of the density", "program": "our DFT code", "known_error": "In our tests on over 100 crystals, our DFT code's and VASP's mean charges of an element differed by 0.01 e in the median, and by about 0.3 e at most, in perchlorates, where our DFT code's match a calculation with all the electrons."}, "notes": ["A Bader charge is not an oxidation state: in a salt it's usually smaller, and in an alloy it also counts how the atoms share the space.", "Our own script averages the atoms' charges, and gives any maximum of the density on a bond between two like atoms of a non-metal or metalloid to those atoms.", "Electrons between the atoms, as in an electride, count as an atom's unless the density has a maximum there."], "structure": {"cell": {"a": 4.45, "c": 2.844}, "sites": [["Ag", "2d", "1/3", "2/3", 0.2786], ["Zn", "1a", 0, 0, 0]], "relaxed_in": "r²SCAN", "starting_structure": "a calculated one from the Alexandria database"}, "values": {"mean_charges_e": {"Ag": -0.13, "Zn": 0.27}, "mean_basin_volumes_Å3": {"Ag": 17.4, "Zn": 13.9}}, "ground_state": {"method": "r²SCAN", "program": "our DFT code", "energy_above_hull_meV_per_atom": 31, "magnetic_order": "none"}, "notes_on_the_results": {"notes": ["The remaining notes are on the crystal's structure and ground state.", "The crystal lies 31 meV per atom above another structure of this formula, one from Alexandria in space group P-62m."]}, "run_times": {"this_property": ["Our DFT code, r²SCAN single point with Bader charges (3 atoms, 4,608 k-points): 21 s on 4 vCPUs (Intel Xeon)."]}}